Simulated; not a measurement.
{"material": "amorphous La₀.₆Ba₀.₄O₁.₃ on Ge", "family": "amorphous insulators on silicon, germanium and other cubic channels", "design": {"channel": "Ge", "host": "La", "guest": "Ba", "share": 0.4, "nitrogen": 0}, "what": "one periodic stack of amorphous La₀.₆Ba₀.₄O₁.₃ and Ge(001), with two interfaces", "formula": "Ba19La28Ge88O77", "method": "A stack is periodic, with two abrupt interfaces on Ge(001), and has no native oxide, interlayer, hydrogen or fixed charge. The insulator has just enough extra anions to take the electrons of the faces' cut bonds. The insulator was melted and quenched between the faces by the learned potential PET-MAD, with every mass set to 25 u, under restraints that keep the channel whole, its back bonds free of anions, the anions apart and the film unpolarised. Then r²SCAN relaxed it for up to about eight steps at one k-point, with the channel's inner planes held, and lined up the two sides by the potentials at their atoms. The insulator's edges are medians over 6 cells of the glass alone, which PET-MAD quenched and r²SCAN relaxed. They are from PBE0 with 1/ε∞ of exact exchange, in one snapshot of PET-MAD's zero-point and 300 K vibrations. The channel's edges are HSE06's at r²SCAN's lattice, with the valence edge raised as spin–orbit coupling raises r²SCAN's. The code is our DFT code, but for the channel's lattice and spin–orbit shift and the glass's ε∞, which are VASP's.", "check_against_measurements": {"summary": "This method failed its check, against internal photoemission from one group on 12 channels and photoemission from seven groups on silicon. Between channels, a change in the insulator's conduction edge over the channel's valence edge was 0.68 eV off (root mean square), where 0.5 was allowed and predicting no change gives 0.70. A change of insulator was 0.69 eV off for electrons, against 0.64, and 0.87 for holes, against 0.92. Without silica, both were about twice as far off as predicting no change. Against internal photoemission, the conduction edges of insulators other than silica lay 0.5 eV too low on silicon, on average, and 0.5 eV too high on germanium. Barriers for holes were 0.7 eV too high on average, and Al₂O₃'s and HfO₂'s on silicon 0.9 to 2.3 eV too high. Nine of the alloy channels weren't compared, SiGe among them. The channel's gap, which the barrier for electrons subtracts, is unchecked, as are the density, the permittivity and the bonds.", "properties": {}}, "caveats": ["The potential feels no long-range field, and it sets where the ions near the interface end up, and so the interface's dipole. Melting eight pairs again in r²SCAN moved their mean barriers by up to 0.7 eV, and the standard errors leave that out.", "A stack has a gap if r²SCAN gives it over 0.3 eV at its one k-point. The others are averaged in, and the mean is unsound if they are the majority.", "By our own rule, a cell is partly crystallised if its cations' strongest Bragg peak is over half a perfect crystal's. Glassy ones have 0.15 to 0.4 of it, and some lie between.", "The hybrid's gaps of these glasses can miss those of real films by about 2 eV either way. Silica's is 9.9 eV against a measured 8.9 (Afanas'ev and Stesmans, 2000)."], "against_photoemission": "This very pair wasn't compared. In the check's Hf₂La₂O₇ on Ge, the insulator's conduction edge over the channel's valence edge is 0.71 eV above one group's measured value, and the barrier for holes is 0.65 eV below what follows from that group's gap of the insulator. This design may miss by another amount.", "this_stack": {"electron_barrier_ev": 2.03, "hole_barrier_ev": 1.863, "r2scan_gap_at_one_k_point_ev": 0.903}, "mean_of_all_stacks": {"electron_barrier_ev": 2.365, "hole_barrier_ev": 1.526, "percent_with_a_gap": 50.0}, "partly_crystallised": false, "strongest_bragg_peak_of_the_cations": 0.221, "mean_atom_of_the_channel_faces": {"bonds_to_insulator_anions": 2.0, "bonds_to_insulator_cations": 0.0, "bonds_along_the_face": 0.0, "share_with_under_four_bonds": 0.0}, "largest_force_left_ev_angstrom": 0.213, "quench_ps": 13.8, "structure_from_learned_potential": {"lattice_angstrom": [[11.361, 0.0, 0.0], [0.0, 11.361, 0.0], [0.0, 0.0, 35.679]], "sites_fractional": [["Ge", 0.0244, 0.0185, 0.4002], ["Ge", 0.224, 0.2355, 0.3998], ["Ge", 0.9916, 0.4846, 0.4009], ["Ge", 0.2586, 0.7738, 0.4028], ["Ge", 0.4809, 0.9785, 0.3953], ["Ge", 0.7774, 0.2834, 0.4], ["Ge", 0.5262, 0.5221, 0.3962], ["Ge", 0.7372, 0.7371, 0.3969], ["Ge", 0.122, 0.3747, 0.3586], ["Ge", 0.3709, 0.129, 0.3598], ["Ge", 0.1292, 0.8809, 0.3593], ["Ge", 0.3693, 0.628, 0.3614], ["Ge", 0.6351, 0.3812, 0.3578], ["Ge", 0.8785, 0.1294, 0.3618], ["Ge", 0.6261, 0.8742, 0.3567], ["Ge", 0.8805, 0.6237, 0.3604], ["Ge", 0.9986, 0.2491, 0.3189], ["Ge", 0.2522, 0.0026, 0.3184], ["Ge", 0.0028, 0.7522, 0.3203], ["Ge", 0.2504, 0.5006, 0.3201], ["Ge", 0.5025, 0.2523, 0.32], ["Ge", 0.7535, 0.0049, 0.3201], ["Ge", 0.4968, 0.7481, 0.319], ["Ge", 0.756, 0.5051, 0.318], ["Ge", 0.125, 0.125, 0.2786], ["Ge", 0.375, 0.375, 0.2786], ["Ge", 0.125, 0.625, 0.2786], ["Ge", 0.375, 0.875, 0.2786], ["Ge", 0.625, 0.125, 0.2786], ["Ge", 0.875, 0.375, 0.2786], ["Ge", 0.625, 0.625, 0.2786], ["Ge", 0.875, 0.875, 0.2786], ["Ge", 0.0, 0.0, 0.2388], ["Ge", 0.25, 0.25, 0.2388], ["Ge", 0.0, 0.5, 0.2388], ["Ge", 0.25, 0.75, 0.2388], ["Ge", 0.5, 0.0, 0.2388], ["Ge", 0.75, 0.25, 0.2388], ["Ge", 0.5, 0.5, 0.2388], ["Ge", 0.75, 0.75, 0.2388], ["Ge", 0.125, 0.375, 0.199], ["Ge", 0.375, 0.125, 0.199], ["Ge", 0.125, 0.875, 0.199], ["Ge", 0.375, 0.625, 0.199], ["Ge", 0.625, 0.375, 0.199], ["Ge", 0.875, 0.125, 0.199], ["Ge", 0.625, 0.875, 0.199], ["Ge", 0.875, 0.625, 0.199], ["Ge", 0.0, 0.25, 0.1592], ["Ge", 0.25, 0.0, 0.1592], ["Ge", 0.0, 0.75, 0.1592], ["Ge", 0.25, 0.5, 0.1592], ["Ge", 0.5, 0.25, 0.1592], ["Ge", 0.75, 0.0, 0.1592], ["Ge", 0.5, 0.75, 0.1592], ["Ge", 0.75, 0.5, 0.1592], ["Ge", 0.125, 0.125, 0.1194], ["Ge", 0.375, 0.375, 0.1194], ["Ge", 0.125, 0.625, 0.1194], ["Ge", 0.375, 0.875, 0.1194], ["Ge", 0.625, 0.125, 0.1194], ["Ge", 0.875, 0.375, 0.1194], ["Ge", 0.625, 0.625, 0.1194], ["Ge", 0.875, 0.875, 0.1194], ["Ge", 0.9972, 0.9994, 0.0775], ["Ge", 0.2544, 0.2481, 0.0798], ["Ge", 0.0042, 0.4942, 0.0789], ["Ge", 0.2503, 0.7508, 0.0771], ["Ge", 0.502, 0.9944, 0.0801], ["Ge", 0.7463, 0.2558, 0.0772], ["Ge", 0.4996, 0.4989, 0.0775], ["Ge", 0.7564, 0.7452, 0.0791], ["Ge", 0.1363, 0.3739, 0.0388], ["Ge", 0.3743, 0.1165, 0.0414], ["Ge", 0.1118, 0.866, 0.0359], ["Ge", 0.3824, 0.6279, 0.0362], ["Ge", 0.6166, 0.3746, 0.0341], ["Ge", 0.8735, 0.1312, 0.0377], ["Ge", 0.6329, 0.874, 0.0408], ["Ge", 0.8685, 0.6055, 0.0391], ["Ge", 0.0233, 0.2399, 0.9998], ["Ge", 0.2315, 0.0132, 0.0011], ["Ge", 0.9963, 0.7094, 0.9963], ["Ge", 0.2431, 0.5129, 0.9959], ["Ge", 0.5013, 0.2226, 0.998], ["Ge", 0.7313, 0.0165, 0.9998], ["Ge", 0.5404, 0.7362, 0.998], ["Ge", 0.7315, 0.5108, 0.9931], ["La", 0.2164, 0.4853, 0.5809], ["O", 0.0165, 0.7578, 0.6237], ["O", 0.9948, 0.5694, 0.8464], ["O", 0.4129, 0.6492, 0.4934], ["La", 0.2121, 0.7023, 0.669], ["O", 0.0986, 0.6088, 0.5424], ["O", 0.0626, 0.176, 0.8], ["O", 0.9699, 0.4448, 0.7649], ["O", 0.5695, 0.9039, 0.8779], ["O", 0.1178, 0.383, 0.8799], ["La", 0.0907, 0.0349, 0.7465], ["Ba", 0.5501, 0.1974, 0.5644], ["O", 0.0806, 0.0716, 0.8805], ["O", 0.3661, 0.6225, 0.5804], ["La", 0.4873, 0.0508, 0.9195], ["O", 0.8407, 0.2713, 0.6387], ["Ba", 0.3722, 0.8251, 0.7486], ["O", 0.1265, 0.1263, 0.4188], ["Ba", 0.8541, 0.1099, 0.4827], ["O", 0.7751, 0.7941, 0.4409], ["O", 0.6179, 0.6406, 0.4137], ["O", 0.1565, 0.999, 0.6453], ["O", 0.2121, 0.5154, 0.6442], ["Ba", 0.7899, 0.2248, 0.9295], ["O", 0.0392, 0.9124, 0.7988], ["Ba", 0.7277, 0.9552, 0.7499], ["O", 0.1085, 0.8366, 0.7132], ["O", 0.1255, 0.2149, 0.7098], ["O", 0.886, 0.3818, 0.4204], ["O", 0.2123, 0.4227, 0.5085], ["La", 0.6516, 0.6827, 0.7101], ["O", 0.4898, 0.041, 0.6174], ["Ba", 0.6917, 0.0845, 0.6524], ["O", 0.9131, 0.0344, 0.7093], ["La", 0.5735, 0.0891, 0.8296], ["La", 0.2888, 0.0973, 0.6101], ["O", 0.3737, 0.349, 0.7177], ["O", 0.6566, 0.5034, 0.6837], ["O", 0.588, 0.3923, 0.601], ["La", 0.4978, 0.2342, 0.4472], ["O", 0.2196, 0.76, 0.897], ["O", 0.429, 0.7127, 0.6779], ["O", 0.7629, 0.1101, 0.8018], ["Ba", 0.5368, 0.8079, 0.6224], ["O", 0.3665, 0.0998, 0.868], ["O", 0.8396, 0.7346, 0.7336], ["La", 0.6403, 0.4445, 0.8666], ["O", 0.297, 0.283, 0.5735], ["O", 0.1297, 0.6268, 0.9853], ["O", 0.472, 0.5336, 0.8474], ["Ba", 0.0156, 0.9377, 0.9324], ["O", 0.938, 0.7217, 0.9505], ["Ba", 0.7677, 0.2891, 0.754], ["O", 0.4794, 0.4508, 0.4374], ["O", 0.7563, 0.1526, 0.5437], ["La", 0.9337, 0.0374, 0.8363], ["O", 0.0001, 0.3032, 0.9556], ["La", 0.2912, 0.5264, 0.4604], ["La", 0.9027, 0.249, 0.5733], ["Ba", 0.0676, 0.7014, 0.7683], ["O", 0.7785, 0.4542, 0.9503], ["O", 0.0083, 0.2556, 0.5129], ["O", 0.694, 0.8538, 0.6746], ["O", 0.6137, 0.1777, 0.8884], ["La", 0.9051, 0.6707, 0.568], ["La", 0.9946, 0.4607, 0.5041], ["La", 0.0077, 0.1521, 0.6602], ["O", 0.2833, 0.2938, 0.4413], ["O", 0.7055, 0.6432, 0.5931], ["O", 0.6934, 0.6496, 0.865], ["O", 0.9095, 0.4575, 0.5715], ["Ba", 0.229, 0.9134, 0.8469], ["O", 0.322, 0.7381, 0.8098], ["Ba", 0.2067, 0.2307, 0.9214], ["La", 0.2279, 0.2242, 0.5155], ["La", 0.2958, 0.7439, 0.9497], ["O", 0.2399, 0.981, 0.5613], ["O", 0.212, 0.6023, 0.7242], ["O", 0.2956, 0.5162, 0.95], ["La", 0.9998, 0.3712, 0.8249], ["O", 0.385, 0.8643, 0.4152], ["O", 0.65, 0.6397, 0.9779], ["Ba", 0.4584, 0.4679, 0.7782], ["O", 0.498, 0.8057, 0.9556], ["Ba", 0.8091, 0.6142, 0.801], ["O", 0.2799, 0.9631, 0.9566], ["O", 0.7864, 0.9723, 0.9562], ["Ba", 0.2473, 0.5611, 0.8572], ["O", 0.2018, 0.735, 0.447], ["O", 0.4247, 0.2287, 0.9557], ["O", 0.0581, 0.5363, 0.4424], ["Ba", 0.5489, 0.5469, 0.5486], ["O", 0.0684, 0.1595, 0.5947], ["La", 0.9188, 0.8472, 0.6769], ["O", 0.977, 0.845, 0.5297], ["O", 0.6177, 0.1393, 0.7191], ["Ba", 0.2537, 0.7699, 0.531], ["Ba", 0.5524, 0.8007, 0.4661], ["O", 0.6866, 0.4258, 0.8056], ["O", 0.4373, 0.2155, 0.5031], ["La", 0.7511, 0.4611, 0.6279], ["La", 0.1597, 0.4043, 0.7324], ["O", 0.2219, 0.3911, 0.7968], ["La", 0.9666, 0.7635, 0.4709], ["O", 0.8484, 0.3775, 0.877], ["O", 0.8678, 0.6233, 0.5043], ["O", 0.5367, 0.025, 0.4387], ["La", 0.7254, 0.8022, 0.9099], ["O", 0.576, 0.6749, 0.7702], ["O", 0.1189, 0.117, 0.9843], ["O", 0.5362, 0.9242, 0.7921], ["O", 0.7096, 0.2346, 0.4411], ["O", 0.6179, 0.1191, 0.9815], ["La", 0.5219, 0.7454, 0.8311], ["La", 0.4259, 0.1657, 0.7321], ["La", 0.2628, 0.2027, 0.8178], ["O", 0.4579, 0.229, 0.7923], ["O", 0.8939, 0.9958, 0.629], ["O", 0.9767, 0.9552, 0.4418], ["La", 0.0413, 0.9451, 0.5879], ["Ba", 0.4362, 0.4682, 0.6592], ["O", 0.2863, 0.0542, 0.7684], ["La", 0.967, 0.4998, 0.909], ["O", 0.8623, 0.9029, 0.8808]]}, "structure_after_r2scan": {"lattice_angstrom": [[11.361, 0.0, 0.0], [0.0, 11.361, 0.0], [0.0, 0.0, 35.679]], "sites_fractional": [["Ge", 0.0204, 0.0161, 0.3986], ["Ge", 0.2216, 0.2318, 0.398], ["Ge", 0.9873, 0.4754, 0.402], ["Ge", 0.2581, 0.7649, 0.3999], ["Ge", 0.4766, 0.9748, 0.3968], ["Ge", 0.768, 0.2774, 0.3981], ["Ge", 0.5197, 0.517, 0.3961], ["Ge", 0.7318, 0.7331, 0.3979], ["Ge", 0.1194, 0.3724, 0.3582], ["Ge", 0.3695, 0.1242, 0.3595], ["Ge", 0.1268, 0.8779, 0.3586], ["Ge", 0.3684, 0.6229, 0.3598], ["Ge", 0.6309, 0.3808, 0.3568], ["Ge", 0.8742, 0.1262, 0.3608], ["Ge", 0.6239, 0.8729, 0.3579], ["Ge", 0.8788, 0.621, 0.3619], ["Ge", 0.9962, 0.2473, 0.3183], ["Ge", 0.2505, 0.9999, 0.3178], ["Ge", 1.0, 0.7491, 0.3199], ["Ge", 0.2478, 0.4977, 0.3189], ["Ge", 0.5001, 0.2493, 0.3196], ["Ge", 0.7502, 0.0012, 0.3194], ["Ge", 0.4966, 0.7474, 0.3188], ["Ge", 0.7552, 0.5045, 0.3178], ["Ge", 0.125, 0.125, 0.2786], ["Ge", 0.375, 0.375, 0.2786], ["Ge", 0.125, 0.625, 0.2786], ["Ge", 0.375, 0.875, 0.2786], ["Ge", 0.625, 0.125, 0.2786], ["Ge", 0.875, 0.375, 0.2786], ["Ge", 0.625, 0.625, 0.2786], ["Ge", 0.875, 0.875, 0.2786], ["Ge", 0.0, 0.0, 0.2388], ["Ge", 0.25, 0.25, 0.2388], ["Ge", 0.0, 0.5, 0.2388], ["Ge", 0.25, 0.75, 0.2388], ["Ge", 0.5, 0.0, 0.2388], ["Ge", 0.75, 0.25, 0.2388], ["Ge", 0.5, 0.5, 0.2388], ["Ge", 0.75, 0.75, 0.2388], ["Ge", 0.125, 0.375, 0.199], ["Ge", 0.375, 0.125, 0.199], ["Ge", 0.125, 0.875, 0.199], ["Ge", 0.375, 0.625, 0.199], ["Ge", 0.625, 0.375, 0.199], ["Ge", 0.875, 0.125, 0.199], ["Ge", 0.625, 0.875, 0.199], ["Ge", 0.875, 0.625, 0.199], ["Ge", 0.0, 0.25, 0.1592], ["Ge", 0.25, 0.0, 0.1592], ["Ge", 0.0, 0.75, 0.1592], ["Ge", 0.25, 0.5, 0.1592], ["Ge", 0.5, 0.25, 0.1592], ["Ge", 0.75, 0.0, 0.1592], ["Ge", 0.5, 0.75, 0.1592], ["Ge", 0.75, 0.5, 0.1592], ["Ge", 0.125, 0.125, 0.1194], ["Ge", 0.375, 0.375, 0.1194], ["Ge", 0.125, 0.625, 0.1194], ["Ge", 0.375, 0.875, 0.1194], ["Ge", 0.625, 0.125, 0.1194], ["Ge", 0.875, 0.375, 0.1194], ["Ge", 0.625, 0.625, 0.1194], ["Ge", 0.875, 0.875, 0.1194], ["Ge", 0.9958, 0.0023, 0.0786], ["Ge", 0.2535, 0.2495, 0.0801], ["Ge", 0.0025, 0.4962, 0.0793], ["Ge", 0.2486, 0.7523, 0.0775], ["Ge", 0.5014, 0.9952, 0.0805], ["Ge", 0.7459, 0.2565, 0.078], ["Ge", 0.4994, 0.4997, 0.0783], ["Ge", 0.7554, 0.7467, 0.0796], ["Ge", 0.1338, 0.376, 0.0393], ["Ge", 0.3741, 0.1174, 0.0419], ["Ge", 0.1104, 0.8712, 0.0374], ["Ge", 0.3814, 0.6287, 0.0376], ["Ge", 0.618, 0.3762, 0.0351], ["Ge", 0.8741, 0.1342, 0.0386], ["Ge", 0.6338, 0.8772, 0.0411], ["Ge", 0.8691, 0.6099, 0.0393], ["Ge", 0.0241, 0.2405, 0.0], ["Ge", 0.23, 0.0145, 0.0021], ["Ge", 0.9985, 0.718, 0.998], ["Ge", 0.2387, 0.5186, 0.9977], ["Ge", 0.5027, 0.224, 0.9997], ["Ge", 0.7327, 0.0219, 0.0005], ["Ge", 0.5387, 0.7376, 0.9998], ["Ge", 0.7328, 0.5129, 0.9939], ["La", 0.1869, 0.4558, 0.5948], ["O", 0.0012, 0.779, 0.6175], ["O", 0.9961, 0.5789, 0.8441], ["O", 0.3954, 0.6424, 0.5019], ["La", 0.2325, 0.6967, 0.6724], ["O", 0.0888, 0.5879, 0.553], ["O", 0.0664, 0.184, 0.7978], ["O", 0.9759, 0.4547, 0.7593], ["O", 0.5692, 0.9104, 0.8814], ["O", 0.1205, 0.3887, 0.8767], ["La", 0.1005, 0.0442, 0.7461], ["Ba", 0.544, 0.1899, 0.5666], ["O", 0.0832, 0.0806, 0.8798], ["O", 0.3361, 0.6001, 0.5956], ["La", 0.4847, 0.063, 0.918], ["O", 0.8453, 0.2868, 0.6442], ["Ba", 0.3888, 0.8357, 0.7487], ["O", 0.1206, 0.1256, 0.4161], ["Ba", 0.8495, 0.1134, 0.4799], ["O", 0.769, 0.7846, 0.4423], ["O", 0.6103, 0.6369, 0.4129], ["O", 0.1363, 0.0016, 0.6428], ["O", 0.1821, 0.498, 0.6591], ["Ba", 0.792, 0.2303, 0.9277], ["O", 0.0385, 0.9215, 0.7972], ["Ba", 0.7349, 0.9669, 0.7505], ["O", 0.1195, 0.8371, 0.7099], ["O", 0.1622, 0.2109, 0.7058], ["O", 0.8812, 0.3692, 0.4185], ["O", 0.2018, 0.4142, 0.5131], ["La", 0.669, 0.6923, 0.7101], ["O", 0.4868, 0.0432, 0.6227], ["Ba", 0.6933, 0.1022, 0.6551], ["O", 0.9222, 0.0498, 0.7064], ["La", 0.5787, 0.1103, 0.8277], ["La", 0.2904, 0.1089, 0.62], ["O", 0.3808, 0.3656, 0.7175], ["O", 0.6623, 0.5054, 0.6873], ["O", 0.5962, 0.3785, 0.6063], ["La", 0.4849, 0.231, 0.4514], ["O", 0.2241, 0.7689, 0.8953], ["O", 0.4443, 0.7211, 0.679], ["O", 0.768, 0.128, 0.8012], ["Ba", 0.5529, 0.8183, 0.6248], ["O", 0.3656, 0.1147, 0.8693], ["O", 0.8545, 0.7492, 0.7311], ["La", 0.6411, 0.4543, 0.8644], ["O", 0.3191, 0.2922, 0.5847], ["O", 0.1367, 0.6424, 0.99], ["O", 0.4732, 0.5474, 0.8473], ["Ba", 0.0213, 0.9454, 0.931], ["O", 0.9443, 0.7316, 0.9524], ["Ba", 0.76, 0.3125, 0.7502], ["O", 0.4725, 0.4519, 0.438], ["O", 0.7479, 0.1494, 0.5405], ["La", 0.9378, 0.049, 0.8352], ["O", 0.9987, 0.3011, 0.956], ["La", 0.2815, 0.5137, 0.4646], ["La", 0.8896, 0.234, 0.5762], ["Ba", 0.072, 0.7089, 0.7661], ["O", 0.7809, 0.4582, 0.9514], ["O", 0.9999, 0.2404, 0.5174], ["O", 0.7085, 0.8674, 0.6739], ["O", 0.6131, 0.1902, 0.8883], ["La", 0.8976, 0.6713, 0.5671], ["La", 0.9916, 0.4484, 0.5091], ["La", 0.0139, 0.1738, 0.6599], ["O", 0.2813, 0.2941, 0.4383], ["O", 0.6893, 0.6412, 0.5931], ["O", 0.6985, 0.6618, 0.8662], ["O", 0.8917, 0.4466, 0.5722], ["Ba", 0.2348, 0.9281, 0.8444], ["O", 0.3314, 0.7506, 0.8099], ["Ba", 0.2079, 0.2452, 0.921], ["La", 0.218, 0.2144, 0.5301], ["La", 0.2968, 0.7445, 0.9477], ["O", 0.2389, 0.0208, 0.5644], ["O", 0.2434, 0.6143, 0.7289], ["O", 0.2796, 0.5107, 0.951], ["La", 0.0043, 0.3835, 0.8181], ["O", 0.3836, 0.8542, 0.4135], ["O", 0.6459, 0.6389, 0.9804], ["Ba", 0.4538, 0.4927, 0.7759], ["O", 0.4951, 0.8045, 0.9578], ["Ba", 0.8115, 0.6353, 0.8022], ["O", 0.2755, 0.9596, 0.9584], ["O", 0.7903, 0.9792, 0.9575], ["Ba", 0.2476, 0.5726, 0.8536], ["O", 0.2005, 0.7164, 0.4426], ["O", 0.4243, 0.2355, 0.9583], ["O", 0.051, 0.5213, 0.4444], ["Ba", 0.5173, 0.5293, 0.5568], ["O", 0.0902, 0.2131, 0.5962], ["La", 0.934, 0.8645, 0.6752], ["O", 0.9958, 0.8325, 0.5286], ["O", 0.6163, 0.1461, 0.721], ["Ba", 0.2386, 0.7443, 0.5447], ["Ba", 0.5363, 0.7825, 0.4672], ["O", 0.6903, 0.4458, 0.8037], ["O", 0.424, 0.2243, 0.5076], ["La", 0.7562, 0.4652, 0.6295], ["La", 0.1701, 0.4154, 0.7256], ["O", 0.2201, 0.4057, 0.7951], ["La", 0.9696, 0.7582, 0.4694], ["O", 0.8503, 0.383, 0.875], ["O", 0.8771, 0.6214, 0.5043], ["O", 0.5207, 0.0208, 0.4414], ["La", 0.7276, 0.8129, 0.9109], ["O", 0.5886, 0.6979, 0.7696], ["O", 0.122, 0.1207, 0.985], ["O", 0.5462, 0.9393, 0.7949], ["O", 0.6962, 0.2296, 0.4385], ["O", 0.62, 0.1238, 0.9828], ["La", 0.527, 0.7598, 0.8323], ["La", 0.422, 0.1794, 0.7333], ["La", 0.2643, 0.2205, 0.8182], ["O", 0.4583, 0.2495, 0.7926], ["O", 0.8939, 0.0432, 0.6187], ["O", 0.9706, 0.9525, 0.4398], ["La", 0.0424, 0.9577, 0.5853], ["Ba", 0.4488, 0.4726, 0.6594], ["O", 0.2913, 0.0595, 0.7713], ["La", 0.9693, 0.5044, 0.9046], ["O", 0.8618, 0.9165, 0.8808]]}, "definitions": "The barrier for holes is the channel's valence edge less the insulator's, and that for electrons is the insulator's conduction edge less the channel's. By our own rule, the glass's valence edge passes over one filled level for every 20 anions, which in oxides usually puts it 0.2 to 0.7 eV under the highest, and with nitrogen can put it further. Its conduction edge passes over up to as many empty levels that are spread over fewer than ten atoms.", "run_times": ["r²SCAN and HSE06 on the channel's crystal in our DFT code (8 atoms): 44 s on 16 vCPUs (Intel Xeon).", "melt, quench and vibrations of the glass with PET-MAD, 6 runs (92 atoms): 1,150 to 1,596 s each on 4 vCPUs (AMD EPYC).", "r²SCAN relaxation of the glass in our DFT code, 6 runs (92 atoms): 134 to 683 s each on 16 vCPUs (AMD EPYC, Intel Xeon).", "levels of the glass in our DFT code, once with HSE06 and twice with dielectric-dependent PBE0, 6 runs (92 atoms): 277 to 799 s each on 16 vCPUs (AMD EPYC, Intel Xeon).", "melt and quench of the insulator on the channel with PET-MAD, 10 runs (212 atoms): 581 to 972 s each on 16 vCPUs (AMD EPYC, Intel Xeon).", "r²SCAN relaxation of the stack in our DFT code, 10 runs (212 atoms): 430 to 1,170 s each on 16 vCPUs (AMD EPYC, Intel Xeon)."]}